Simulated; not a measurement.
{"formula": "Ti6In2O", "space_group": "Fm-3m", "property": "orbital make-up of the electronic states", "method": {"name": "r²SCAN, with Löwdin's projections of the states", "program": "our DFT code", "known_error": "In our tests on 61 crystals, our DFT code and VASP agreed within 0.05 eV on a centre and 1 point on a share nine times in ten, but another choice of orbitals often changes a share by 10 to 60% of itself, and typically moves a centre by 0.1 eV, or by 0.3 for an early metal's d and 0.7 for a metal's p."}, "notes": ["Our DFT code projects the states on free atoms' orbitals, made orthogonal by Löwdin's method, and our own script averages over energy, so counts and shares are approximate.", "A shell's centre is the mean energy of the middle 80% of its filled states, over all its element's atoms, and its marks are the means around their 10% and 90% points. Its count includes its share of the bonds, so a formally empty shell has one too.", "What a shell has below the lowest energy that is counted, as in the 2s bands of N, O and F, is left out, so its count can be short.", "Energies are from the valence-band top, and states are counted down to −12 eV, or −17 for In 5s. A shell may have gaps between its marks, so its centre is a mean and needn't be a level. Weight in a distant band can pull a mark far out, and the centre too.", "The shares of the highest filled and the lowest empty state are means over any states that are degenerate with them. Those within 0.3 eV can differ, since a flatter band nearby can outweigh that state.", "The rest of the states lies in shells that aren't named, such as most elements' outer s, or in no orbital, as between the atoms. Most metals' empty p shells aren't projected on, so their neighbours' counts and shares take in part of that weight.", "These states are calculated without spin–orbit coupling, which would split In 5p.", "The remaining notes are on the crystal's structure and ground state.", "In an intermetallic compound, boride, carbide or silicide of a transition metal, the gap in r²SCAN can be too wide as well as too narrow."], "caution": "The crystal's structure or ground state is in some doubt; see the notes after the results.", "values": {"filled_shells": {"Ti 3d": {"electrons_per_atom": 2.9, "centre_eV": -1.12, "lower_mark_eV": -4.3, "upper_mark_eV": -0.2}, "In 5s": {"electrons_per_atom": 1.2, "centre_eV": -6.45, "lower_mark_eV": -7.8, "upper_mark_eV": -4.5}, "In 5p": {"electrons_per_atom": 2.7, "centre_eV": -2.41, "lower_mark_eV": -4.6, "upper_mark_eV": -1.3}, "O 2p": {"electrons_per_atom": 5.0, "centre_eV": -6.83, "lower_mark_eV": -7.4, "upper_mark_eV": -4.9}}, "shares_within_0.3_eV_of_the_valence_band_top_percent": {"Ti 3d": 91, "In 5p": 2, "O 2p": 1, "the rest": 6}, "shares_within_0.3_eV_of_the_conduction_band_bottom_percent": {"Ti 3d": 96, "In 5p": 1, "the rest": 3}, "shares_of_the_highest_filled_state_percent": {"Ti 3d": 94, "In 5p": 1, "the rest": 5}, "shares_of_the_lowest_empty_state_percent": {"Ti 3d": 96, "the rest": 4}}, "structure": {"cell": {"a": 8.329}, "sites": [["Ti", "24e", 0.2599, 0, 0], ["In", "8c", 0.25, 0.25, 0.25], ["O", "4a", 0, 0, 0]], "relaxed_in": "r²SCAN", "starting_structure": "a calculated one from the Alexandria database"}, "ground_state": {"method": "r²SCAN", "program": "our DFT code", "energy_above_hull_meV_per_atom": 29, "magnetic_order": "none"}, "notes_on_the_results": {"notes": ["The remaining notes are on the crystal's structure and ground state.", "The crystal lies 29 meV per atom above another structure of this formula, one from OQMD in space group C2/m."]}, "run_times": {"this_property": ["Our DFT code, r²SCAN single point with density of states (9 atoms, 6×6×6 k-mesh, 12×12×12 k-mesh for the density of states): 9 s on 16 vCPUs (AMD EPYC)."]}}